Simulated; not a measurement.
{"formula": "KTlZn2Cl8", "space_group": "C2/m", "property": "electric field gradients and quadrupole couplings", "method": {"name": "r²SCAN+rVV10", "program": "dft", "known_error": "In our tests on 74 crystals, 83 quadrupole couplings of various elements lay typically 10% from the measured ones, and within 25% four times in five, though small ones can be far off."}, "notes": ["The gradients are for atoms at rest. Vzz is the tensor's principal value of largest size. A coupling is the size of eQVzz/h, for the isotope's tabulated quadrupole moment Q (Stone, IAEA, INDC(NDS)-0833, 2021). A site's number counts its element's sites in the structure's order.", "Spin–orbit coupling is left out, which can move the gradients at and beside Tl. In our tests it moved some heavy elements' by next to nothing, and Bi's in Bi₂Se₃ by over half.", "We haven't compared a gradient at Tl with measurement, so the known error doesn't cover it.", "The remaining notes are on the crystal's structure and ground state.", "The gap of a halide in r²SCAN+rVV10 is typically 25 to 35% too narrow, by our tests."], "caution": "Some of these results are doubtful; see the notes after them.", "structure": {"cell": {"a": 10.033, "b": 7.138, "c": 9.034, "beta": 97.78}, "sites": [["K", "2a", 0, 0, 0], ["Tl", "2c", 0, 0, 0.5], ["Zn", "4i", 0.3823, 0, 0.7256], ["Cl", "4i", 0.2563, 0, 0.4962], ["Cl", "4i", 0.3103, 0, 0.9421], ["Cl", "8j", 0.0292, 0.2491, 0.7154]], "relaxed_in": "r²SCAN+rVV10", "starting_structure": "a calculated one from the Alexandria database"}, "values": {"sites": {"K": {"Vzz_1e21_V_per_m2": -1.7, "asymmetry": 0.2, "isotope": "39K", "quadrupole_coupling_size_MHz": 2.48, "highest_NQR_line_MHz": 1.25}, "Tl": {"Vzz_1e21_V_per_m2": -5.05, "asymmetry": 0.47}, "Zn": {"Vzz_1e21_V_per_m2": -5.69, "asymmetry": 0.04, "isotope": "67Zn", "quadrupole_coupling_size_MHz": 16.8, "highest_NQR_line_MHz": 5.04}, "Cl1": {"Vzz_1e21_V_per_m2": -14.4, "asymmetry": 0.96, "Vzz_axis": "along b", "isotope": "35Cl", "quadrupole_coupling_size_MHz": 28.4, "highest_NQR_line_MHz": 16.2}, "Cl2": {"Vzz_1e21_V_per_m2": 14.4, "asymmetry": 0.03, "Vzz_axis": "towards a neighbouring Zn", "isotope": "35Cl", "quadrupole_coupling_size_MHz": 28.4, "highest_NQR_line_MHz": 14.2}, "Cl3": {"Vzz_1e21_V_per_m2": 13.4, "asymmetry": 0.65, "Vzz_axis": "at 38° to its shortest bond (to Zn)", "isotope": "35Cl", "quadrupole_coupling_size_MHz": 26.6, "highest_NQR_line_MHz": 14.2}}}, "ground_state": {"method": "r²SCAN+rVV10", "program": "dft", "energy_above_hull_meV_per_atom": 35, "magnetic_order": "none"}, "notes_on_the_results": {"notes": ["By Löwdin's projections, Cl1's p orbital along the axis of Vzz holds 1.96 electrons, and the two across it 1.76 each on average; Cl2's p orbital along the axis of Vzz holds 1.76 electrons, and the two across it 1.96 each on average; Cl3's p orbital along the axis of Vzz holds 1.70 electrons, and the two across it 1.92 each on average. These counts move charge from anions to cations, so they compare only between sites with like neighbours, and to about 0.03 electron. In our tests such counts followed large changes of a gradient, but not always those of about 10%.", "Where the asymmetry is near 1, Vzz's sign and axis say little."]}, "run_times": {"this_property": ["r²SCAN+rVV10 single point with electric field gradients (12 atoms, 128 k-points): 12 s on 16 vCPUs (Intel Xeon).", "r²SCAN+rVV10 single point (12 atoms, 128 k-points): 12 s on 16 vCPUs (Intel Xeon).", "Together these used 6.4 vCPU-minutes."]}}